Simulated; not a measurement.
{"formula": "KTl2SbCl6", "space_group": "R3", "property": "electric field gradients and quadrupole couplings", "method": {"name": "r²SCAN+rVV10", "program": "dft", "known_error": "In our tests on 74 crystals, 83 quadrupole couplings of various elements lay typically 10% from the measured ones, and within 25% four times in five, though small ones can be far off."}, "notes": ["The gradients are for atoms at rest. Vzz is the tensor's principal value of largest size. A coupling is the size of eQVzz/h, for the isotope's tabulated quadrupole moment Q (Stone, IAEA, INDC(NDS)-0833, 2021). A site's number counts its element's sites in the structure's order.", "Spin–orbit coupling is left out, which can move the gradients at and beside Tl and Sb. In our tests it moved some heavy elements' by next to nothing, and Bi's in Bi₂Se₃ by over half.", "We haven't compared a gradient at Tl1 and Tl2 with measurement, so the known error doesn't cover it.", "The remaining notes are on the crystal's structure and ground state.", "Without spin–orbit coupling, the gap in r²SCAN+rVV10 of a halide of Tl or Pb is typically about 10% too narrow.", "With spin–orbit coupling a gap in r²SCAN+rVV10 is usually too narrow, so it needn't be nearer the real one than the gap without."], "caution": "The crystal's structure or ground state is in some doubt; see the notes after the results.", "structure": {"cell": {"a": 7.883, "c": 17.391}, "sites": [["K", "3a", 0, 0, 0], ["Tl", "3a", 0, 0, 0.2358], ["Tl", "3a", 0, 0, 0.7524], ["Sb", "3a", 0, 0, 0.5142], ["Cl", "9b", 0.033, 0.761, 0.6066], ["Cl", "9b", 0.0643, 0.3308, 0.1079]], "relaxed_in": "r²SCAN+rVV10", "starting_structure": "a calculated one from the Alexandria database"}, "values": {"sites": {"K": {"Vzz_1e21_V_per_m2": 1.3, "asymmetry": 0.0, "isotope": "39K", "quadrupole_coupling_size_MHz": 1.89, "highest_NQR_line_MHz": 0.946}, "Tl1": {"Vzz_1e21_V_per_m2": 3.54, "asymmetry": 0.0}, "Tl2": {"Vzz_1e21_V_per_m2": 4.98, "asymmetry": 0.0}, "Sb": {"Vzz_1e21_V_per_m2": -2.34, "asymmetry": 0.0, "isotope": "121Sb", "quadrupole_coupling_size_MHz": 30.8, "highest_NQR_line_MHz": 9.23}, "Cl1": {"Vzz_1e21_V_per_m2": 11.4, "asymmetry": 0.2, "Vzz_axis": "towards a neighbouring Sb", "isotope": "35Cl", "quadrupole_coupling_size_MHz": 22.5, "highest_NQR_line_MHz": 11.3}, "Cl2": {"Vzz_1e21_V_per_m2": 7.13, "asymmetry": 0.19, "Vzz_axis": "towards a neighbouring Sb", "isotope": "35Cl", "quadrupole_coupling_size_MHz": 14.1, "highest_NQR_line_MHz": 7.09}}}, "ground_state": {"method": "r²SCAN+rVV10", "program": "dft", "energy_above_hull_meV_per_atom": 47, "magnetic_order": "none"}, "notes_on_the_results": {"notes": ["By Löwdin's projections, Cl1's p orbital along the axis of Vzz holds 1.68 electrons, and the two across it 1.89 each on average; Cl2's p orbital along the axis of Vzz holds 1.75 electrons, and the two across it 1.89 each on average. These counts move charge from anions to cations, so they compare only between sites with like neighbours, and to about 0.03 electron. In our tests such counts followed large changes of a gradient, but not always those of about 10%.", "The remaining notes are on the crystal's structure and ground state.", "The crystal's relaxation moved far from the starting structure."]}, "run_times": {"this_property": ["r²SCAN+rVV10 single point with electric field gradients (10 atoms, 5×5×5 k-mesh): 18 s on 4 vCPUs (AMD EPYC).", "r²SCAN+rVV10 single point (10 atoms, 5×5×5 k-mesh): 40 s on 4 vCPUs (Intel Xeon).", "Together these used 3.9 vCPU-minutes."]}}